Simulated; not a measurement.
{"formula": "Pd5AuZn6", "space_group": "Cmmm", "property": "Mössbauer parameters", "of": {"nucleus": "197Au"}, "method": {"name": "r²SCAN", "program": "dft", "known_error": "Those of linear gold(I) were 11 to 38% too small, and those of square-planar gold(III) up to 1.9 mm/s off, most of all where the measured one is near zero."}, "notes": ["Spin–orbit coupling is left out, which can move the gradients at and beside Au. In our tests it moved some heavy elements' by next to nothing, and Bi's in Bi₂Se₃ by over half."], "caution": "The crystal's structure or ground state is in some doubt; see the notes after the results.", "values": {"sites": {"Au": {"isomer_shift_mm_per_s": null, "quadrupole_splitting_mm_per_s": 1.61, "Vzz_1e21_V_per_m2": 15.2, "asymmetry": 0.01, "Vzz_axis": "along c"}}}, "structure": {"cell": {"a": 4.034, "b": 12.102, "c": 6.982}, "sites": [["Pd", "2a", 0, 0, 0], ["Pd", "4i", 0, 0.3338, 0], ["Pd", "4j", 0, 0.334, 0.5], ["Au", "2d", 0, 0, 0.5], ["Zn", "4l", 0, 0.5, 0.2417], ["Zn", "8n", 0, 0.1694, 0.2458]], "relaxed_in": "r²SCAN", "starting_structure": "a calculated one from the Alexandria database"}, "ground_state": {"method": "r²SCAN", "program": "dft", "energy_above_hull_meV_per_atom": 4, "magnetic_order": "none"}, "notes_on_the_results": {"notes": ["The parameters are for atoms at rest. Velocities are for the γ ray of 77.3 keV. The splitting has the sign of eQVzz, for the ground level's tabulated quadrupole moment Q of +547 mb (Stone, IAEA, INDC(NDS)-0833, 2021).", "At Au the isomer shift comes out as +2.23 mm/s.", "By Löwdin's projections in the DFT code, Au's d orbitals hold 9.76 electrons, and dxy + dx²−y² − (dxz + dyz)/2 − dz² is −0.01, with z along the axis of Vzz. These counts move charge from anions to cations, so they compare only between sites with like neighbours, and to about 0.03 electron. A positive imbalance makes Vzz more positive, but uneven p orbitals, which aren't counted, often outweigh it.", "The isomer shift is against a source in Pt, from the density at the nucleus by a straight line that is fitted to the measured shifts of 12 sites. It misses those by nearly a fifth of their range, so the shift isn't given as a value.", "The remaining notes are on the crystal's structure and ground state.", "The crystal's relaxation moved far from the starting structure."]}, "run_times": {"this_property": ["r²SCAN single point with electric field gradients (12 atoms, 1,120 k-points): 41 s on 4 vCPUs (Intel Xeon).", "r²SCAN single point with electric field gradients on a coarser k-mesh as a check (12 atoms, 480 k-points): 44 s on 4 vCPUs (Intel Xeon).", "r²SCAN single point (12 atoms, 480 k-points): 53 s on 4 vCPUs (AMD EPYC).", "Together these used 9.2 vCPU-minutes."]}}